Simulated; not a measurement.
{"formula": "PdSeO3", "space_group": "P2_1/m", "property": "shifts of the vibrations at Γ with pressure", "method": {"name": "harmonic modes at Γ, from force constants by displacements in r²SCAN+rVV10, in cells with 2% less and more volume, with the shape and atoms relaxed", "program": "The DFT code, with our own scripts for the modes and their slopes", "known_error": "In our tests on 14 insulators without moments, half of 62 measured slopes, all under 10 cm⁻¹ per GPa, were met within 0.4, and nine in ten within 1.1."}, "notes": ["A Grüneisen parameter is −d ln ν/d ln V, and a slope is that times the frequency over the bulk modulus, both at zero pressure and 0 K.", "In our tests, two codes' Grüneisen parameters differed by up to 0.15 for lines above 170 cm⁻¹, and mostly by up to 0.4 for those from 90 to 150, and none under 90 was compared. For a line near 90 cm⁻¹ that pressure softens fast, they were −5.9 and −4.4.", "Polar modes are taken at their transverse frequencies.", "The cell's angles change too, so the axes' changes needn't add up to the volume's.", "The remaining notes are on the crystal's structure and ground state.", "In our tests on compounds of Rh, Ir, Pd, Pt or Au with oxygen or a halogen, the gap in r²SCAN+rVV10 was typically 30 to 50% narrower than HSE06's, which may itself be too wide."], "values": {"highest_mode_slope_cm-1_per_GPa": -2.4, "highest_mode_gruneisen_parameter": -0.09, "least_gruneisen_parameter_of_modes_from_50_cm-1": -0.12, "modes": [{"frequency_cm-1": 102, "symmetry": "Au", "allowed_in": "infrared", "gruneisen_parameter": 0.8, "slope_cm-1_per_GPa": 2.8, "kinetic_energy_and_motion": "Pd 67%, Se 18%, O 15%"}, {"frequency_cm-1": 136, "symmetry": "Ag", "allowed_in": "Raman", "gruneisen_parameter": -0.1, "slope_cm-1_per_GPa": -0.6, "kinetic_energy_and_motion": "Se 75%, O 25%; shifts SeO₃ groups"}, {"frequency_cm-1": 140, "symmetry": "Bg", "allowed_in": "Raman", "gruneisen_parameter": 1.5, "slope_cm-1_per_GPa": 7.3, "kinetic_energy_and_motion": "O 56%, Se 44%; shifts SeO₃ groups"}, {"frequency_cm-1": 149, "symmetry": "Au", "allowed_in": "infrared", "gruneisen_parameter": 0.3, "slope_cm-1_per_GPa": 1.4, "kinetic_energy_and_motion": "Pd 83%, O 17%"}, {"frequency_cm-1": 166, "symmetry": "Bu", "allowed_in": "infrared", "gruneisen_parameter": 0.0, "slope_cm-1_per_GPa": -0.1, "kinetic_energy_and_motion": "Pd 75%, Se 22%"}, {"frequency_cm-1": 170, "symmetry": "Ag", "allowed_in": "Raman", "gruneisen_parameter": 0.4, "slope_cm-1_per_GPa": 2.4, "kinetic_energy_and_motion": "Se 65%, O 35%; shifts SeO₃ groups"}, {"frequency_cm-1": 207, "symmetry": "Bg", "allowed_in": "Raman", "gruneisen_parameter": 0.67, "slope_cm-1_per_GPa": 4.8, "kinetic_energy_and_motion": "O 68%, Se 32%; turns SeO₃ groups"}, {"frequency_cm-1": 224, "symmetry": "Bu", "allowed_in": "infrared", "gruneisen_parameter": 0.06, "slope_cm-1_per_GPa": 0.5, "kinetic_energy_and_motion": "Pd 46%, Se 36%, O 18%"}, {"frequency_cm-1": 228, "symmetry": "Au", "allowed_in": "infrared", "gruneisen_parameter": 0.19, "slope_cm-1_per_GPa": 1.5, "kinetic_energy_and_motion": "Pd 48%, O 40%"}, {"frequency_cm-1": 250, "symmetry": "Au", "allowed_in": "infrared", "gruneisen_parameter": 0.1, "slope_cm-1_per_GPa": 0.9, "kinetic_energy_and_motion": "O 60%, Pd 24%, Se 16%"}, {"frequency_cm-1": 280, "symmetry": "Ag", "allowed_in": "Raman", "gruneisen_parameter": 0.44, "slope_cm-1_per_GPa": 4.2, "kinetic_energy_and_motion": "O 70%, Se 30%"}, {"frequency_cm-1": 286, "symmetry": "Bu", "allowed_in": "infrared", "gruneisen_parameter": 0.11, "slope_cm-1_per_GPa": 1.1, "kinetic_energy_and_motion": "Pd 38%, Se 36%, O 26%"}, {"frequency_cm-1": 345, "symmetry": "Bu", "allowed_in": "infrared", "gruneisen_parameter": 0.29, "slope_cm-1_per_GPa": 3.5, "kinetic_energy_and_motion": "O 61%, Pd 25%"}, {"frequency_cm-1": 417, "symmetry": "Ag", "allowed_in": "Raman", "gruneisen_parameter": 0.31, "slope_cm-1_per_GPa": 4.5, "kinetic_energy_and_motion": "O 94%; bends SeO₃ groups"}, {"frequency_cm-1": 429, "symmetry": "Bg", "allowed_in": "Raman", "gruneisen_parameter": 0.59, "slope_cm-1_per_GPa": 8.8, "kinetic_energy_and_motion": "O 95%; turns SeO₃ groups"}, {"frequency_cm-1": 439, "symmetry": "Bu", "allowed_in": "infrared", "gruneisen_parameter": 0.33, "slope_cm-1_per_GPa": 5.0, "kinetic_energy_and_motion": "O 89%"}, {"frequency_cm-1": 470, "symmetry": "Au", "allowed_in": "infrared", "gruneisen_parameter": 0.58, "slope_cm-1_per_GPa": 9.5, "kinetic_energy_and_motion": "O 76%, Pd 22%; turns SeO₃ groups"}, {"frequency_cm-1": 518, "symmetry": "Ag", "allowed_in": "Raman", "gruneisen_parameter": 0.41, "slope_cm-1_per_GPa": 7.3, "kinetic_energy_and_motion": "O 95%; bends SeO₃ groups"}, {"frequency_cm-1": 549, "symmetry": "Bu", "allowed_in": "infrared", "gruneisen_parameter": 0.26, "slope_cm-1_per_GPa": 5.0, "kinetic_energy_and_motion": "O 80%"}, {"frequency_cm-1": 568, "symmetry": "Bg", "allowed_in": "Raman", "gruneisen_parameter": 0.21, "slope_cm-1_per_GPa": 4.2, "kinetic_energy_and_motion": "O 100%; bends SeO₃ groups"}, {"frequency_cm-1": 578, "symmetry": "Bu", "allowed_in": "infrared", "gruneisen_parameter": 0.14, "slope_cm-1_per_GPa": 2.8, "kinetic_energy_and_motion": "O 94%; stretches Se–O antisymmetrically"}, {"frequency_cm-1": 579, "symmetry": "Ag", "allowed_in": "Raman", "gruneisen_parameter": 0.08, "slope_cm-1_per_GPa": 1.6, "kinetic_energy_and_motion": "O 91%; stretches Se–O antisymmetrically"}, {"frequency_cm-1": 585, "symmetry": "Au", "allowed_in": "infrared", "gruneisen_parameter": 0.14, "slope_cm-1_per_GPa": 2.8, "kinetic_energy_and_motion": "O 88%; bends SeO₃ groups"}, {"frequency_cm-1": 707, "symmetry": "Au", "allowed_in": "infrared", "gruneisen_parameter": -0.12, "slope_cm-1_per_GPa": -3.1, "kinetic_energy_and_motion": "O 83%, Se 17%; stretches Se–O antisymmetrically"}, {"frequency_cm-1": 757, "symmetry": "Bg", "allowed_in": "Raman", "gruneisen_parameter": -0.02, "slope_cm-1_per_GPa": -0.6, "kinetic_energy_and_motion": "O 82%, Se 18%; stretches Se–O antisymmetrically"}, {"frequency_cm-1": 779, "symmetry": "Bu", "allowed_in": "infrared", "gruneisen_parameter": -0.06, "slope_cm-1_per_GPa": -1.7, "kinetic_energy_and_motion": "O 89%; stretches Se–O"}, {"frequency_cm-1": 780, "symmetry": "Ag", "allowed_in": "Raman", "gruneisen_parameter": -0.09, "slope_cm-1_per_GPa": -2.4, "kinetic_energy_and_motion": "O 90%; stretches Se–O symmetrically"}], "bulk_modulus_GPa": 29, "percent_change_of_axes_for_1_percent_of_volume": {"a": 0.39, "b": -0.04, "c": 0.74}}, "structure": {"cell": {"a": 3.87, "b": 6.385, "c": 6.112, "beta": 96.4}, "sites": [["Pd", "2a", 0, 0, 0], ["Se", "2e", 0.4376, 0.25, 0.6696], ["O", "2e", 0.2926, 0.25, 0.9411], ["O", "4f", 0.2966, 0.5395, 0.2901]], "relaxed_in": "r²SCAN+rVV10", "starting_structure": "a measured one from the Crystallography Open Database"}, "ground_state": {"method": "r²SCAN+rVV10", "program": "dft", "energy_above_hull_meV_per_atom": 5, "magnetic_order": "none"}, "notes_on_the_results": {"notes": ["A separate calculation of its harmonic spectrum, by frozen waves, found no imaginary mode at its own wavevectors."]}, "run_times": {"this_property": ["r²SCAN+rVV10 relaxation in a fixed cell, 9 runs (10 atoms, 240 k-points): from 8 s (2 steps) to 21 s (6 steps) on 16 vCPUs (AMD EPYC), summing to 1.9 min.", "r²SCAN+rVV10 finite-difference Γ-point phonons with their ground state, 2 runs (10 atoms, 108 k-points): 44 to 55 s each on 16 vCPUs (AMD EPYC).", "r²SCAN+rVV10 finite-difference Γ-point phonons with their ground state (10 atoms, 108 k-points): 57 s on 16 vCPUs (AMD EPYC).", "Together these used 72 vCPU-minutes."]}}